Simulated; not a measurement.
{"formula": "MgGa2SnAs4", "space_group": "I-42m", "property": "point defect", "of": {"defect": "Tb on Mg's site"}, "method": {"name": "HSE06 supercell at one k-point, with the atoms held where r²SCAN+rVV10 left them after a search in PBEsol, and corrected for its size, with the 4f electrons of Tb held in the core, as many as Tb³⁺ has", "program": "VASP 6.6.1, with our DFT code for the band gap and the permittivities, and pydefect 0.10.1 for the correction", "known_error": "This sort of defect wasn't checked systematically, but donors' levels deeper than 0.1 eV were 0.3 eV from measured ones on average, and anion vacancies' 0.5 eV; any level at which the 4f shell of Tb gains or loses an electron is missing, and so is any charge that needs one."}, "notes": ["Charges from +1 to −1 were calculated, in a supercell of 48 atoms whose images lie 10.9 Å apart. There, at one mean-value k-point, away from Γ, VASP relaxed twelve defect structures with PBEsol, and then, with r²SCAN+rVV10, the best at each charge that the defect held. A relaxation stops, often at its first step in the second functional, once it is predicted to gain under 4 meV more in the first or 8 meV in the second, and that gain is counted. One that runs out of steps may have up to 50 meV left. The size correction (after Kumagai and Oba) uses a static permittivity of 13.2 to 13.4 by axis.", "Only the nearest neighbours are listed, so longer bonds may be left out.", "A shallow level's depth isn't the hybrid's own, since the model takes its mass and permittivity from the study in r²SCAN.", "The remaining notes are on the crystal's structure and ground state.", "With spin–orbit coupling a gap in r²SCAN+rVV10 is usually too narrow, so it needn't be nearer the real one than the gap without."], "caution": "The crystal's structure or ground state is in some doubt; see the notes after the results.", "structure": {"cell": {"a": 5.819, "c": 11.735}, "sites": [["Mg", "2a", 0, 0, 0], ["Ga", "4d", 0, 0.5, 0.25], ["Sn", "2b", 0, 0, 0.5], ["As", "8i", 0.2471, 0.2471, 0.1333]], "relaxed_in": "r²SCAN+rVV10", "starting_structure": "a calculated one from the Alexandria database"}, "values": {"host_band_gap_eV": 1.17, "stable_charges": [1, 0], "transition_levels": [{"charges": "+1/0", "above_valence_band_eV": 1.17, "below_conduction_band_eV": 0.0, "kind": "shallow donor"}]}, "ground_state": {"method": "r²SCAN+rVV10", "program": "our DFT code", "energy_above_hull_meV_per_atom": 24, "magnetic_order": "none"}, "notes_on_the_results": {"notes": ["VASP then ran HSE06 on two of the defect's structures and on the perfect cell, with the atoms held. Those are the states that were stable in r²SCAN or might become so, and the hybrid hasn't tested any other charge. The valence-band top is the perfect cell's highest level, moved by r²SCAN's step from its k-point to the true top, and the gap of 1.2 eV is HSE06's by our DFT code. These values leave out spin–orbit coupling, which narrows the ground state's gap by 0.10 eV.", "As the Fermi level rises through the gap, the defect's charge goes from +1 to 0. (+1/0) is shallow: no deeper state of its electron was found, and a hydrogen-like model with a calculated band mass of 0.086 free-electron masses binds it by under 0.01 eV. No negative state was found to be stable in the gap.", "Counting from the valence-band top, the study from r²SCAN+rVV10's energies, in the same gap, has (+1/0) shallow, under 0.01 eV from the conduction-band bottom by a hydrogen-like model.", "At a charge of +1, it has 4 As at 2.74 Å, where Mg had 4 As at 2.57 Å.", "The 4f electrons of Tb are held in the core, so any band edge, level or trapping that they would bring is left out. At a charge of −1 the extra electrons spread widely from each of the search's usual starting structures that settled in PBEsol, whose conduction band lies too low. So four distorted starting structures were relaxed again at a k-point where that band lies 0.41 eV higher. The lowest structure that kept those electrons localised was relaxed in r²SCAN+rVV10 at the usual k-point, and kept them there too.", "The remaining notes are on the crystal's structure and ground state.", "At its size, the gap in r²SCAN+rVV10 is typically 20 to 40% too narrow, by our tests, and can be under half the real one."]}, "run_times": {"this_property": ["Our DFT code, r²SCAN single point, 2 runs (8 atoms): 5 s (75 k-points) and 13 s (200 k-points) on 4 vCPUs (Intel Xeon).", "Our DFT code, r²SCAN single point with band energies, 3 runs (8 atoms): from 6 s (5×5×5 k-mesh, bands at 4 k-points) to 12 s (147 k-points, bands at 70 k-points) on 4 vCPUs, summing to 28 s.", "Our DFT code, HSE06 single point with band energies (8 atoms, 75 k-points, bands at 1 k-point): 58 s on 16 vCPUs (Intel Xeon).", "Our DFT code, r²SCAN DFPT Γ-point phonons, permittivity and Born charges with their ground state (8 atoms, 147 k-points, further k-points of its own for the field's response): 62 s on 16 vCPUs (AMD EPYC).", "pydefect, finite-size charge corrections, 13 runs: 2 to 3 s each on 4 vCPUs (Intel Xeon), summing to 27 s.", "Its runs, timed or not, include those on the perfect crystal, and the semilocal search for the defect's structures."]}}